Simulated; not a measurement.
{"formula": "MnIrCuGa", "space_group": "F-43m", "property": "Bader charges", "method": {"name": "r²SCAN, with Bader's analysis of the density", "program": "our DFT code", "known_error": "In our tests on over 100 crystals, our DFT code's and VASP's mean charges of an element differed by 0.01 e in the median, and by about 0.3 e at most, in perchlorates, where our DFT code's match a calculation with all the electrons."}, "notes": ["A Bader charge is not an oxidation state: in a salt it's usually smaller, and in an alloy it also counts how the atoms share the space.", "Our own script averages the atoms' charges, and gives any maximum of the density on a bond between two like atoms of a non-metal or metalloid to those atoms.", "Electrons between the atoms, as in an electride, count as an atom's unless the density has a maximum there.", "The values leave out spin–orbit coupling.", "The remaining notes are on the crystal's structure and ground state.", "r²SCAN can give a metal moments that are too large, or that the real one lacks, and can choose the wrong order."], "caution": "The crystal's structure or ground state is in some doubt; see the notes after the results.", "structure": {"cell": {"a": 6.006}, "sites": [["Mn", "4a", 0, 0, 0], ["Ir", "4c", 0.25, 0.25, 0.25], ["Cu", "4d", 0.75, 0.75, 0.75], ["Ga", "4b", 0.5, 0.5, 0.5]], "relaxed_in": "r²SCAN", "starting_structure": "a calculated one from the Open Quantum Materials Database"}, "values": {"mean_charges_e": {"Mn": 0.84, "Ir": -1.36, "Cu": 0.01, "Ga": 0.52}, "mean_basin_volumes_Å3": {"Mn": 10.3, "Ir": 20.4, "Cu": 11.8, "Ga": 11.7}}, "ground_state": {"method": "r²SCAN", "program": "our DFT code", "energy_above_hull_meV_per_atom": 17, "magnetic_order": "antiferromagnetic"}, "notes_on_the_results": {"notes": ["The remaining notes are on the crystal's structure and ground state.", "In its magnetic order, a distortion strains the crystal by up to 0.3% and shifts atoms by up to 0.05 Å, which is averaged out in the structure that is given."]}, "run_times": {"this_property": ["Our DFT code, r²SCAN single point with Bader charges (8 atoms, 2,048 k-points, spin-polarised): 67 s on 16 vCPUs (AMD EPYC)."]}}